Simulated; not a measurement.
{"formula": "Fe2C2N3H3F5", "space_group": "C2/c", "property": "infrared spectrum", "method": {"name": "r²SCAN+U (U = 2.5 eV on Fe), from the harmonic vibrations at Γ and the Born charges, with those charges from Berry phases, and with the electronic permittivity in HSE06", "program": "dft", "known_error": "In our tests of r²SCAN on 200 measured infrared and Raman lines of 41 crystals, half of the frequencies were within 1.6% and nine in ten within 7%, soft ones worst, but no intensity was compared with a measurement; none of those tests was on a magnet or was in r²SCAN+U."}, "notes": ["By symmetry, the optical modes are 18Ag + 21Bg, seen in Raman spectra alone; and 23Au + 25Bu, seen in infrared spectra alone.", "Only a few kinds of bond are examined in naming a mode's motion, so it may also stretch others.", "The lines are at their harmonic, transverse frequencies. Stability away from Γ wasn't calculated. Intensities are areas, averaged over directions and for a mole of the formula as it's written. A relative one has the largest as 100, and is null where symmetry forbids the line. Brackets give the direction of the field that is absorbed. Only the main shares of the kinetic energy are given.", "Harmonic stretches of bonds to H lie several per cent above the real ones.", "HSE06, or a U, can also open a gap in a crystal that is really a metal, and an insulator's response then doesn't apply to it.", "The remaining notes are on the crystal's structure and ground state.", "Without a U, r²SCAN can turn an insulating oxide or halide with moments into a metal.", "r²SCAN can give a metal moments that are too large, or that the real one lacks, and can choose the wrong order."], "caution": "Some of these results are doubtful; see the notes after them.", "values": {"infrared_active_lines": 48, "strongest_line_cm-1": 3422, "its_intensity_km_per_mol": 1229, "total_intensity_km_per_mol": 4454, "highest_polar_longitudinal_frequency_cm-1": 3442, "lines": [{"frequency_cm-1": 66, "symmetry": "Bg", "relative_intensity": null, "raman_active": true, "kinetic_energy": "F 62%, N 21%"}, {"frequency_cm-1": 71, "symmetry": "Au (∥ b)", "relative_intensity": 0, "raman_active": false, "kinetic_energy": "C 32%, Fe 26%, N 15%", "motion": "turns C₂H₃N₃ groups"}, {"frequency_cm-1": 74, "symmetry": "Ag", "relative_intensity": null, "raman_active": true, "kinetic_energy": "F 41%, C 32%, N 16%", "motion": "turns C₂H₃N₃ groups"}, {"frequency_cm-1": 80, "symmetry": "Bu (⊥ b)", "relative_intensity": 3, "raman_active": false, "kinetic_energy": "N 39%, C 27%"}, {"frequency_cm-1": 95, "symmetry": "Bg", "relative_intensity": null, "raman_active": true, "kinetic_energy": "N 37%, F 30%, C 26%", "motion": "shifts C₂H₃N₃ groups"}, {"frequency_cm-1": 102, "symmetry": "Bu (⊥ b)", "relative_intensity": 0, "raman_active": false, "kinetic_energy": "Fe 48%, F 20%, N 18%"}, {"frequency_cm-1": 104, "symmetry": "Au (∥ b)", "relative_intensity": 0, "raman_active": false, "kinetic_energy": "F 67%, Fe 23%"}, {"frequency_cm-1": 110, "symmetry": "Bu (⊥ b)", "relative_intensity": 0, "raman_active": false, "kinetic_energy": "Fe 35%, F 35%, N 17%"}, {"frequency_cm-1": 118, "symmetry": "Ag", "relative_intensity": null, "raman_active": true, "kinetic_energy": "F 59%, C 23%"}, {"frequency_cm-1": 119, "symmetry": "Au (∥ b)", "relative_intensity": 2, "raman_active": false, "kinetic_energy": "Fe 48%, F 24%, N 17%"}, {"frequency_cm-1": 126, "symmetry": "Bg", "relative_intensity": null, "raman_active": true, "kinetic_energy": "F 50%, N 26%, C 18%"}, {"frequency_cm-1": 129, "symmetry": "Au (∥ b)", "relative_intensity": 0, "raman_active": false, "kinetic_energy": "F 43%, Fe 32%"}, {"frequency_cm-1": 133, "symmetry": "Bu (⊥ b)", "relative_intensity": 2, "raman_active": false, "kinetic_energy": "F 56%, Fe 28%"}, {"frequency_cm-1": 143, "symmetry": "Bg", "relative_intensity": null, "raman_active": true, "kinetic_energy": "F 51%, N 35%"}, {"frequency_cm-1": 153, "symmetry": "Bg", "relative_intensity": null, "raman_active": true, "kinetic_energy": "N 50%, F 36%"}, {"frequency_cm-1": 156, "symmetry": "Au (∥ b)", "relative_intensity": 4, "raman_active": false, "kinetic_energy": "Fe 53%, F 45%"}, {"frequency_cm-1": 160, "symmetry": "Bu (⊥ b)", "relative_intensity": 9, "raman_active": false, "kinetic_energy": "Fe 44%, F 35%, N 19%"}, {"frequency_cm-1": 162, "symmetry": "Ag", "relative_intensity": null, "raman_active": true, "kinetic_energy": "F 42%, N 34%, C 21%", "motion": "shifts C₂H₃N₃ groups"}, {"frequency_cm-1": 172, "symmetry": "Ag", "relative_intensity": null, "raman_active": true, "kinetic_energy": "F 62%, N 23%"}, {"frequency_cm-1": 175, "symmetry": "Bu (⊥ b)", "relative_intensity": 4, "raman_active": false, "kinetic_energy": "F 86%"}, {"frequency_cm-1": 182, "symmetry": "Ag", "relative_intensity": null, "raman_active": true, "kinetic_energy": "F 99%"}, {"frequency_cm-1": 185, "symmetry": "Bu (⊥ b)", "relative_intensity": 0, "raman_active": false, "kinetic_energy": "Fe 53%, N 26%"}, {"frequency_cm-1": 188, "symmetry": "Bg", "relative_intensity": null, "raman_active": true, "kinetic_energy": "F 74%, N 23%"}, {"frequency_cm-1": 189, "symmetry": "Au (∥ b)", "relative_intensity": 0, "raman_active": false, "kinetic_energy": "F 67%, Fe 30%"}, {"frequency_cm-1": 198, "symmetry": "Bu (⊥ b)", "relative_intensity": 5, "raman_active": false, "kinetic_energy": "F 41%, Fe 32%, N 24%"}, {"frequency_cm-1": 199, "symmetry": "Bg", "relative_intensity": null, "raman_active": true, "kinetic_energy": "N 60%, C 23%", "motion": "turns C₂H₃N₃ groups"}, {"frequency_cm-1": 200, "symmetry": "Au (∥ b)", "relative_intensity": 1, "raman_active": false, "kinetic_energy": "F 79%"}, {"frequency_cm-1": 209, "symmetry": "Bu (⊥ b)", "relative_intensity": 4, "raman_active": false, "kinetic_energy": "F 69%"}, {"frequency_cm-1": 215, "symmetry": "Bu (⊥ b)", "relative_intensity": 6, "raman_active": false, "kinetic_energy": "F 59%, Fe 23%"}, {"frequency_cm-1": 235, "symmetry": "Au (∥ b)", "relative_intensity": 6, "raman_active": false, "kinetic_energy": "Fe 57%, F 17%"}, {"frequency_cm-1": 238, "symmetry": "Bu (⊥ b)", "relative_intensity": 6, "raman_active": false, "kinetic_energy": "N 44%, Fe 18%, C 17%", "motion": "turns C₂H₃N₃ groups"}, {"frequency_cm-1": 248, "symmetry": "Ag", "relative_intensity": null, "raman_active": true, "kinetic_energy": "F 98%"}, {"frequency_cm-1": 249, "symmetry": "Bg", "relative_intensity": null, "raman_active": true, "kinetic_energy": "F 90%"}, {"frequency_cm-1": 265, "symmetry": "Bg", "relative_intensity": null, "raman_active": true, "kinetic_energy": "F 98%"}, {"frequency_cm-1": 273, "symmetry": "Au (∥ b)", "relative_intensity": 3, "raman_active": false, "kinetic_energy": "F 88%"}, {"frequency_cm-1": 302, "symmetry": "Ag", "relative_intensity": null, "raman_active": true, "kinetic_energy": "F 98%"}, {"frequency_cm-1": 309, "symmetry": "Bu (⊥ b)", "relative_intensity": 14, "raman_active": false, "kinetic_energy": "Fe 65%, F 32%", "motion": "stretches Fe–F"}, {"frequency_cm-1": 311, "symmetry": "Au (∥ b)", "relative_intensity": 0, "raman_active": false, "kinetic_energy": "Fe 70%, F 27%", "motion": "stretches Fe–F"}, {"frequency_cm-1": 348, "symmetry": "Au (∥ b)", "relative_intensity": 3, "raman_active": false, "kinetic_energy": "Fe 79%, F 19%", "motion": "stretches Fe–F"}, {"frequency_cm-1": 362, "symmetry": "Bu (⊥ b)", "relative_intensity": 9, "raman_active": false, "kinetic_energy": "Fe 72%, F 26%", "motion": "stretches Fe–F"}, {"frequency_cm-1": 375, "symmetry": "Au (∥ b)", "relative_intensity": 4, "raman_active": false, "kinetic_energy": "Fe 71%, F 29%", "motion": "stretches Fe–F"}, {"frequency_cm-1": 397, "symmetry": "Bg", "relative_intensity": null, "raman_active": true, "kinetic_energy": "F 100%", "motion": "stretches Fe–F"}, {"frequency_cm-1": 400, "symmetry": "Ag", "relative_intensity": null, "raman_active": true, "kinetic_energy": "F 100%", "motion": "stretches Fe–F"}, {"frequency_cm-1": 445, "symmetry": "Bu (⊥ b)", "relative_intensity": 20, "raman_active": false, "kinetic_energy": "F 86%", "motion": "stretches Fe–F"}, {"frequency_cm-1": 482, "symmetry": "Bg", "relative_intensity": null, "raman_active": true, "kinetic_energy": "F 99%", "motion": "stretches Fe–F"}, {"frequency_cm-1": 500, "symmetry": "Au (∥ b)", "relative_intensity": 45, "raman_active": false, "kinetic_energy": "F 71%, Fe 28%", "motion": "stretches Fe–F"}, {"frequency_cm-1": 501, "symmetry": "Bu (⊥ b)", "relative_intensity": 47, "raman_active": false, "kinetic_energy": "F 72%, Fe 27%", "motion": "stretches Fe–F"}, {"frequency_cm-1": 518, "symmetry": "Au (∥ b)", "relative_intensity": 0, "raman_active": false, "kinetic_energy": "F 74%, Fe 26%", "motion": "stretches Fe–F"}, {"frequency_cm-1": 520, "symmetry": "Bu (⊥ b)", "relative_intensity": 8, "raman_active": false, "kinetic_energy": "F 75%, Fe 24%", "motion": "stretches Fe–F"}, {"frequency_cm-1": 544, "symmetry": "Ag", "relative_intensity": null, "raman_active": true, "kinetic_energy": "F 100%", "motion": "stretches Fe–F"}, {"frequency_cm-1": 555, "symmetry": "Bg", "relative_intensity": null, "raman_active": true, "kinetic_energy": "F 99%", "motion": "stretches Fe–F"}, {"frequency_cm-1": 635, "symmetry": "Bu (⊥ b)", "relative_intensity": 8, "raman_active": false, "kinetic_energy": "N 39%, H 32%, C 28%", "motion": "bends C₂H₃N₃ groups"}, {"frequency_cm-1": 639, "symmetry": "Bg", "relative_intensity": null, "raman_active": true, "kinetic_energy": "N 40%, H 33%, C 27%", "motion": "bends C₂H₃N₃ groups"}, {"frequency_cm-1": 696, "symmetry": "Ag", "relative_intensity": null, "raman_active": true, "kinetic_energy": "N 74%", "motion": "bends C₂H₃N₃ groups"}, {"frequency_cm-1": 700, "symmetry": "Au (∥ b)", "relative_intensity": 0, "raman_active": false, "kinetic_energy": "N 73%", "motion": "bends C₂H₃N₃ groups"}, {"frequency_cm-1": 804, "symmetry": "Bg", "relative_intensity": null, "raman_active": true, "kinetic_energy": "H 85%", "motion": "bends C₂H₃N₃ groups"}, {"frequency_cm-1": 808, "symmetry": "Bu (⊥ b)", "relative_intensity": 13, "raman_active": false, "kinetic_energy": "H 88%", "motion": "bends C₂H₃N₃ groups"}, {"frequency_cm-1": 848, "symmetry": "Ag", "relative_intensity": null, "raman_active": true, "kinetic_energy": "H 68%, C 31%", "motion": "bends C₂H₃N₃ groups"}, {"frequency_cm-1": 853, "symmetry": "Au (∥ b)", "relative_intensity": 0, "raman_active": false, "kinetic_energy": "H 69%, C 30%", "motion": "bends C₂H₃N₃ groups"}, {"frequency_cm-1": 873, "symmetry": "Bu (⊥ b)", "relative_intensity": 2, "raman_active": false, "kinetic_energy": "H 65%, C 27%", "motion": "bends C₂H₃N₃ groups"}, {"frequency_cm-1": 879, "symmetry": "Bg", "relative_intensity": null, "raman_active": true, "kinetic_energy": "H 68%, C 24%", "motion": "bends C₂H₃N₃ groups"}, {"frequency_cm-1": 968, "symmetry": "Ag", "relative_intensity": null, "raman_active": true, "kinetic_energy": "N 59%, C 26%", "motion": "bends C₂H₃N₃ groups"}, {"frequency_cm-1": 970, "symmetry": "Au (∥ b)", "relative_intensity": 0, "raman_active": false, "kinetic_energy": "N 59%, C 25%, H 15%", "motion": "bends C₂H₃N₃ groups"}, {"frequency_cm-1": 1002, "symmetry": "Bg", "relative_intensity": null, "raman_active": true, "kinetic_energy": "N 63%, C 26%", "motion": "bends C₂H₃N₃ groups"}, {"frequency_cm-1": 1004, "symmetry": "Bu (⊥ b)", "relative_intensity": 0, "raman_active": false, "kinetic_energy": "N 63%, C 25%", "motion": "bends C₂H₃N₃ groups"}, {"frequency_cm-1": 1046, "symmetry": "Ag", "relative_intensity": null, "raman_active": true, "kinetic_energy": "N 87%", "motion": "stretches N–N"}, {"frequency_cm-1": 1049, "symmetry": "Au (∥ b)", "relative_intensity": 5, "raman_active": false, "kinetic_energy": "N 87%", "motion": "stretches N–N"}, {"frequency_cm-1": 1156, "symmetry": "Au (∥ b)", "relative_intensity": 3, "raman_active": false, "kinetic_energy": "H 55%, C 26%, N 18%", "motion": "bends C₂H₃N₃ groups"}, {"frequency_cm-1": 1160, "symmetry": "Ag", "relative_intensity": null, "raman_active": true, "kinetic_energy": "H 55%, C 26%, N 19%", "motion": "bends C₂H₃N₃ groups"}, {"frequency_cm-1": 1174, "symmetry": "Bu (⊥ b)", "relative_intensity": 0, "raman_active": false, "kinetic_energy": "H 61%, N 23%, C 15%", "motion": "bends C₂H₃N₃ groups"}, {"frequency_cm-1": 1182, "symmetry": "Bg", "relative_intensity": null, "raman_active": true, "kinetic_energy": "H 55%, N 25%, C 19%", "motion": "bends C₂H₃N₃ groups"}, {"frequency_cm-1": 1244, "symmetry": "Bu (⊥ b)", "relative_intensity": 0, "raman_active": false, "kinetic_energy": "H 65%, N 20%", "motion": "bends C₂H₃N₃ groups"}, {"frequency_cm-1": 1244, "symmetry": "Bg", "relative_intensity": null, "raman_active": true, "kinetic_energy": "H 69%, N 19%", "motion": "bends C₂H₃N₃ groups"}, {"frequency_cm-1": 1322, "symmetry": "Au (∥ b)", "relative_intensity": 2, "raman_active": false, "kinetic_energy": "N 45%, C 40%, H 15%", "motion": "stretches C–N symmetrically"}, {"frequency_cm-1": 1323, "symmetry": "Ag", "relative_intensity": null, "raman_active": true, "kinetic_energy": "N 44%, C 40%, H 16%", "motion": "stretches C–N symmetrically"}, {"frequency_cm-1": 1438, "symmetry": "Bu (⊥ b)", "relative_intensity": 4, "raman_active": false, "kinetic_energy": "N 42%, C 40%, H 18%", "motion": "stretches C–N antisymmetrically"}, {"frequency_cm-1": 1441, "symmetry": "Bg", "relative_intensity": null, "raman_active": true, "kinetic_energy": "C 41%, N 40%, H 19%", "motion": "stretches C–N antisymmetrically"}, {"frequency_cm-1": 1539, "symmetry": "Bu (⊥ b)", "relative_intensity": 5, "raman_active": false, "kinetic_energy": "N 37%, H 35%, C 28%", "motion": "stretches C–N"}, {"frequency_cm-1": 1541, "symmetry": "Bg", "relative_intensity": null, "raman_active": true, "kinetic_energy": "N 36%, H 36%, C 28%", "motion": "stretches C–N"}, {"frequency_cm-1": 1560, "symmetry": "Ag", "relative_intensity": null, "raman_active": true, "kinetic_energy": "C 58%, N 22%, H 20%", "motion": "stretches C–N"}, {"frequency_cm-1": 1564, "symmetry": "Au (∥ b)", "relative_intensity": 3, "raman_active": false, "kinetic_energy": "C 58%, N 22%, H 20%", "motion": "stretches C–N"}, {"frequency_cm-1": 3291, "symmetry": "Bg", "relative_intensity": null, "raman_active": true, "kinetic_energy": "H 91%", "motion": "stretches C–H"}, {"frequency_cm-1": 3292, "symmetry": "Bu (⊥ b)", "relative_intensity": 9, "raman_active": false, "kinetic_energy": "H 91%", "motion": "stretches C–H"}, {"frequency_cm-1": 3296, "symmetry": "Ag", "relative_intensity": null, "raman_active": true, "kinetic_energy": "H 91%", "motion": "stretches C–H"}, {"frequency_cm-1": 3297, "symmetry": "Au (∥ b)", "relative_intensity": 0, "raman_active": false, "kinetic_energy": "H 91%", "motion": "stretches C–H"}, {"frequency_cm-1": 3422, "symmetry": "Au (∥ b)", "relative_intensity": 100, "raman_active": false, "kinetic_energy": "H 92%", "motion": "stretches N–H"}, {"frequency_cm-1": 3425, "symmetry": "Ag", "relative_intensity": null, "raman_active": true, "kinetic_energy": "H 92%", "motion": "stretches N–H"}]}, "structure": {"cell": {"a": 11.699, "b": 9.462, "c": 7.479, "beta": 129.09}, "sites": [["Fe", "4a", 0, 0, 0], ["Fe", "4c", 0.25, 0.25, 0], ["C", "8f", 0.1177, 0.4552, 0.3818], ["N", "4e", 0, 0.3695, 0.25], ["N", "8f", 0.0755, 0.4122, 0.8345], ["H", "4e", 0, 0.2613, 0.25], ["H", "8f", 0.2294, 0.4193, 0.5071], ["F", "4e", 0, 0.076, 0.25], ["F", "8f", 0.1503, 0.139, 0.7091], ["F", "8f", 0.1522, 0.1386, 0.0878]], "relaxed_in": "r²SCAN", "starting_structure": "a measured one from the Crystallography Open Database"}, "ground_state": {"method": "r²SCAN", "program": "dft", "energy_above_hull_meV_per_atom": 98, "magnetic_order": "antiferromagnetic"}, "notes_on_the_results": {"notes": ["For one entry of the Born tensor of the site Fe2, r²SCAN+U, on its own structure, gives 2.02 e and HSE06 gives −0.57 e. So large a difference is rare in our runs, and either calculation's Born charges may be far off, as may any figure that rests on them.", "In r²SCAN the gap is under 0.3 eV, so the crystal was relaxed again in r²SCAN+U, with a U of 2.5 eV on Fe. These results are for that crystal, and the structure that is given is the one from which it began. The new cell is 1.1% larger, and its gap on the k-mesh is 0.96 eV. In our tests HSE06's electronic permittivity was 5% below the measured one in MnO, and 7 to 25% below PBEsol+U's in four oxides.", "The Born charges, as means over directions and each element's atoms, are 2.99 for Fe, 0.32 for C, −0.47 for N, 0.34 for H and −1.25 for F. A line's dipole needn't follow from the mean Born charges, since their principal values run from 1.97 to 4.00 for Fe, from 0.09 to 0.73 for C, from −1.06 to −0.18 for N, from 0.13 to 1.10 for H and from −2.12 to −0.74 for F.", "The crystal has no gap in r²SCAN, and a separate run found one of 0.51 eV in HSE06.", "The remaining notes are on the crystal's structure and ground state.", "The crystal's relaxation began in space group Imma with 30 atoms in the primitive cell, and didn't keep that symmetry.", "The ground state's Fermi level lies about 0.3 eV above a gap of about 1.5 eV, with 2 electrons between them for every 30 atoms."]}, "run_times": {"this_property": ["r²SCAN+U single point, 4 runs (30 atoms, spin-polarised): from 9 s (3×3×3 k-mesh) to 51 s (120 k-points) on 16 vCPUs (AMD EPYC), summing to 1.9 min.", "r²SCAN+U search for the lowest filling of the orbitals (30 atoms, 2×2×2 k-mesh, spin-polarised, light settings): 7.7 min on 4 vCPUs (AMD EPYC).", "r²SCAN+U relaxation (30 atoms, 60 k-points, spin-polarised, 12 steps): 57 s on 16 vCPUs (AMD EPYC).", "r²SCAN+U single point with band energies, 3 runs (30 atoms, 120 k-points, spin-polarised): from 34 s (bands at 30 k-points) to 58 s (bands at 231 k-points) on 16 vCPUs (AMD EPYC), summing to 2.1 min.", "r²SCAN+U finite-difference Γ-point phonons with their ground state, 2 runs (30 atoms, spin-polarised): 56 min (80 k-points) and 3.5 h (294 k-points) on 16 vCPUs (AMD EPYC).", "r²SCAN+U single point with Berry-phase polarisation, 49 runs (30 atoms, 5×5×5 k-mesh, spin-polarised): 35 s to 1.9 min each on 16 vCPUs, summing to 54 min.", "HSE06 single point (30 atoms, 3×3×3 k-mesh, spin-polarised): 10 min on 16 vCPUs (AMD EPYC).", "HSE06 DFPT permittivity and Born charges with their ground state (30 atoms, 3×3×3 k-mesh, further k-points of its own for the field's response, spin-polarised): 11 min on 32 vCPUs (AMD EPYC).", "Together these used 96 vCPU-hours."]}}